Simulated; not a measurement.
{"material": "amorphous SiO₂/largely crystalline HfO₂ with an oxide layer of 50% Hg and 50% Sc", "family": "dipole layers between amorphous silica and largely crystalline hafnia", "design": {"dopant": "Sc", "codopant": "Hg", "share": 50}, "added_cations_1e14_per_cm2": {"Hg": 3.63, "Sc": 3.63}, "method": "Learned potentials made this structure. NEP89 quenched the two films, and PET-MAD relaxed them, and then, with every mass set to 25 u, melted the middle of the stack at 5000 K, held it at 3200 K for 4.5 ps, cooled it to 1400 K in 9 ps and then to 100 K, and relaxed it. r²SCAN at 500 eV (PAW, Γ point, dipole correction) then relaxed it for up to 12 steps, towards 0.12 eV/Å. Atoms tagged 0 stayed where the potentials put them, and those tagged 2 moved as one body. The undoped stacks' and crystalline oxides' values were calculated beforehand in the DFT code, with the same PAW files. A threshold shift is the vacuum step of a blank, which is the same stack with a layer of HfO₂, less this stack's.", "check_against_measurements": "This method missed its check: for six elements, differences between mean shifts were 0.32 V off, where 0.25 was allowed and predicting no change gives 0.44. That supports a large change's direction, and not its size. The other quantities are unchecked. No measured shift was compared for Hg. Measured with Sc alone, in other stacks: −0.05 V for a whole film of its oxide, with fixed charge taken out (Adachi et al., ECS Transactions 11(4), 157, 2007).", "limits": "There is no silicon channel, gate metal or fixed charge, and the layer was put at the interface by hand. The potentials have no explicit long-range electrostatics. PET-MAD's energies favour large dipoles more than r²SCAN's do, so it probably exaggerates differences between layers. The slab's free faces can set its gap. The melt's height is fixed by an assumed volume for each oxide, which the added thickness mostly repeats.", "note": "This is one small glass. Its step scatters from glass to glass by 0.6 to 1.2 V, depending on the layer, so only the mean of many is a prediction. A state's shares are as the DFT code divides it among the atoms, and another division would give other shares.", "zero_of_the_shifts": "The blank only adds HfO₂ to HfO₂, which should shift nothing, yet its vacuum step lies 0.26 ± 0.05 V from that of the stack with no layer, for an unknown cause. So the zero of these shifts is unsure by about that much, and those from the blank were mostly more negative than the measured ones.", "r2SCAN": {"vacuum_step_hafnia_less_silica_eV": -0.675, "slab_gap_eV": 1.986, "highest_filled_state_shares": {"Si": 0.0, "O": 0.84, "Hf": 0.03, "Hg": 0.12, "Sc": 0.01}, "lowest_empty_state_shares": {"Si": 0.01, "O": 0.48, "Hf": 0.03, "Hg": 0.46, "Sc": 0.02}, "threshold_shift_V": -0.865, "largest_force_left_eV_per_angstrom": 0.209, "dopants": {"Hg": {"effective_coordination_number": 3.15, "oxygen_bond_angstrom": 2.162, "share_of_its_oxygens_on_Si": 0.33, "share_of_its_oxygens_on_Hf": 0.67}, "Sc": {"effective_coordination_number": 4.55, "oxygen_bond_angstrom": 2.025, "share_of_its_oxygens_on_Si": 0.24, "share_of_its_oxygens_on_Hf": 0.65}}, "Si_O_Si_bridges": 43, "oxygens_on_one_Si": 10, "O_O_bonds": 0}, "structure_from_the_learned_potentials": {"cell_angstrom": [10.5, 10.5, 29.0], "elements": "Si O Si O O O O Si Si Si O Si Si O O O O O Si O O O Si Si O O Si O O Si Si O Si O O O O O Si O O Si O O O O O Si Si O O O O Si Si O O O O O O Si Si O O O O Si O Si O O O Hf Hf O Hf Hf O Hf Hf O O O O O O O O O Hf Hf Hf O O O O O O O Hf Hf Hf Hf O O O O Hf O O O Hf O O Hf O O O O O Hf O O O O O Hf O O O O Hf O Hf Hf Hf Hf O O O O O Hf O Hg O O Sc O O Hg Sc O Sc Sc O O Hg O Hg O", "tags": "111110010000110110011101010101100001001110000101001011000001110010111011222111211211211111222111121211121212111112122212112122121112111112111221111111111111111111", "positions_angstrom": [[6.471, 6.988, 9.625], [8.832, 9.227, 12.455], [2.258, 4.986, 11.528], [6.525, 0.097, 12.094], [7.075, 0.389, 9.584], [4.228, 0.771, 5.956], [3.615, 0.023, 8.311], [10.142, 6.164, 10.051], [8.544, 1.323, 6.072], [1.654, 8.799, 6.576], [7.317, 7.693, 6.054], [6.32, 3.353, 6.108], [6.555, 6.195, 14.362], [6.861, 3.269, 10.055], [10.498, 6.438, 8.498], [6.691, 5.849, 10.769], [9.724, 7.61, 10.633], [3.289, 8.769, 6.407], [4.272, 9.977, 6.926], [6.877, 8.422, 10.266], [0.901, 9.343, 11.838], [6.996, 4.686, 14.745], [1.027, 1.058, 5.788], [5.601, 3.177, 9.044], [3.034, 5.487, 7.973], [4.218, 2.518, 9.673], [7.544, 6.204, 6.696], [0.872, 5.594, 10.94], [8.376, 9.32, 7.936], [5.866, 0.15, 13.59], [7.64, 4.511, 10.808], [3.107, 3.1, 7.082], [0.102, 6.146, 6.918], [7.594, 2.522, 5.524], [7.888, 10.376, 5.656], [8.021, 3.934, 12.241], [9.104, 5.886, 6.389], [1.35, 9.315, 8.118], [2.611, 2.62, 10.008], [9.602, 10.273, 10.03], [9.012, 5.01, 10.073], [2.081, 4.222, 7.618], [1.308, 1.248, 7.393], [0.946, 4.78, 6.61], [2.177, 1.953, 5.009], [2.335, 3.324, 11.446], [8.712, 1.345, 7.717], [6.235, 9.918, 10.629], [7.343, 9.203, 6.656], [6.665, 4.953, 6.116], [4.3, 10.308, 13.63], [1.139, 9.95, 5.529], [4.656, 9.764, 10.537], [4.09, 5.76, 9.14], [8.544, 0.18, 8.84], [5.803, 9.532, 7.048], [6.145, 2.661, 7.587], [0.892, 7.412, 6.268], [7.179, 6.339, 8.275], [6.762, 7.018, 15.777], [1.669, 3.553, 9.034], [9.925, 9.125, 11.229], [2.012, 0.276, 8.504], [4.918, 3.121, 5.271], [3.447, 5.538, 10.591], [10.025, 1.533, 5.427], [1.957, 1.109, 9.905], [8.125, 8.544, 13.767], [5.208, 4.691, 8.763], [3.613, 2.255, 5.782], [4.889, 7.156, 9.19], [6.751, 9.395, 14.351], [2.133, 9.632, 22.142], [9.139, 7.961, 23.272], [0.4, 5.524, 21.664], [0.229, 6.146, 19.772], [9.129, 2.622, 21.053], [9.293, 2.563, 17.078], [9.148, 4.535, 22.169], [5.478, 8.53, 16.329], [5.796, 7.856, 19.506], [7.39, 6.716, 23.4], [5.695, 4.029, 17.681], [7.404, 1.07, 20.873], [5.637, 1.568, 22.846], [0.36, 1.357, 17.217], [7.373, 6.375, 19.666], [5.038, 6.294, 13.862], [1.707, 7.13, 17.724], [5.718, 1.357, 19.014], [3.88, 0.233, 22.679], [7.381, 0.232, 22.69], [5.636, 7.969, 23.265], [0.457, 8.802, 19.968], [3.947, 3.608, 20.547], [3.48, 5.111, 16.078], [2.191, 4.42, 18.376], [3.892, 9.155, 23.982], [3.821, 2.201, 17.514], [9.14, 1.565, 22.862], [0.399, 0.268, 18.979], [4.054, 5.14, 17.969], [3.754, 0.533, 18.779], [3.9, 5.527, 21.662], [3.857, 6.279, 19.742], [2.138, 1.569, 22.844], [9.584, 7.052, 17.583], [2.128, 7.062, 21.465], [0.248, 8.118, 16.094], [3.887, 1.079, 20.84], [9.105, 4.312, 18.101], [7.496, 8.94, 20.079], [2.16, 2.646, 21.04], [5.65, 4.541, 22.159], [0.446, 3.906, 16.498], [0.379, 0.231, 22.689], [5.63, 7.061, 21.46], [3.889, 6.714, 23.403], [5.026, 7.051, 17.704], [0.385, 9.151, 23.99], [4.527, 10.424, 16.7], [7.55, 0.254, 18.912], [7.379, 9.154, 23.991], [3.719, 8.188, 15.4], [2.149, 4.539, 22.161], [0.39, 6.71, 23.409], [7.377, 3.597, 20.624], [7.404, 5.525, 21.662], [0.39, 3.566, 20.662], [4.1, 9.016, 19.639], [2.441, 5.449, 13.028], [5.638, 9.634, 22.13], [3.176, 6.382, 14.679], [2.047, 1.729, 19.161], [0.444, 5.408, 17.896], [9.187, 7.845, 19.493], [5.667, 2.57, 21.012], [2.136, 7.964, 23.271], [7.552, 1.434, 17.131], [1.064, 6.669, 15.048], [0.361, 1.021, 20.887], [9.142, 7.058, 21.464], [9.133, 9.628, 22.145], [2.266, 7.978, 19.456], [9.174, 8.462, 14.962], [2.863, 9.509, 11.388], [9.268, 9.675, 18.324], [2.399, 1.827, 15.227], [5.678, 2.113, 16.925], [1.289, 9.614, 15.57], [9.048, 2.535, 15.044], [10.313, 5.132, 13.765], [1.947, 2.67, 17.12], [6.432, 9.204, 17.947], [7.553, 3.012, 13.911], [3.042, 10.377, 15.247], [9.16, 1.699, 19.139], [2.121, 9.81, 18.372], [7.425, 5.524, 17.38], [7.592, 7.037, 13.371], [0.78, 2.683, 14.219], [6.19, 1.556, 14.354]]}, "structure_after_r2SCAN": {"cell_angstrom": [10.5, 10.5, 29.0], "elements": "Si O Si O O O O Si Si Si O Si Si O O O O O Si O O O Si Si O O Si O O Si Si O Si O O O O O Si O O Si O O O O O Si Si O O O O Si Si O O O O O O Si Si O O O O Si O Si O O O Hf Hf O Hf Hf O Hf Hf O O O O O O O O O Hf Hf Hf O O O O O O O Hf Hf Hf Hf O O O O Hf O O O Hf O O Hf O O O O O Hf O O O O O Hf O O O O Hf O Hf Hf Hf Hf O O O O O Hf O Hg O O Sc O O Hg Sc O Sc Sc O O Hg O Hg O", "tags": "111110010000110110011101010101100001001110000101001011000001110010111011222111211211211111222111121211121212111112122212112122121112111112111221111111111111111111", "positions_angstrom": [[6.48, 6.97, 9.626], [9.056, 9.198, 12.459], [2.237, 4.968, 11.559], [6.792, 0.023, 12.073], [7.094, 0.399, 9.569], [4.228, 0.771, 5.956], [3.615, 0.023, 8.311], [10.148, 6.128, 10.043], [8.544, 1.323, 6.072], [1.654, 8.799, 6.576], [7.317, 7.693, 6.054], [6.32, 3.353, 6.108], [6.94, 5.986, 14.283], [6.859, 3.253, 10.027], [10.498, 6.438, 8.498], [6.714, 5.828, 10.766], [9.724, 7.581, 10.595], [3.289, 8.769, 6.407], [4.272, 9.977, 6.926], [6.909, 8.399, 10.263], [1.032, 9.247, 11.668], [7.463, 4.502, 14.719], [1.027, 1.058, 5.788], [5.586, 3.171, 9.036], [3.034, 5.487, 7.973], [4.206, 2.516, 9.675], [7.544, 6.204, 6.696], [0.834, 5.56, 11.002], [8.376, 9.32, 7.936], [6.224, 0.052, 13.591], [7.659, 4.49, 10.741], [3.107, 3.1, 7.082], [0.102, 6.146, 6.918], [7.594, 2.522, 5.524], [7.888, 10.376, 5.656], [8.098, 3.892, 12.148], [9.104, 5.886, 6.389], [1.35, 9.315, 8.118], [2.602, 2.618, 10.011], [9.63, 10.262, 10.009], [9.017, 4.978, 9.992], [2.081, 4.222, 7.618], [1.308, 1.248, 7.393], [0.946, 4.78, 6.61], [2.177, 1.953, 5.009], [2.327, 3.314, 11.458], [8.712, 1.345, 7.717], [6.334, 9.904, 10.632], [7.343, 9.203, 6.656], [6.665, 4.953, 6.116], [4.671, 10.226, 13.661], [1.139, 9.95, 5.529], [4.754, 9.894, 10.581], [4.07, 5.761, 9.162], [8.544, 0.18, 8.84], [5.803, 9.532, 7.048], [6.145, 2.661, 7.587], [0.892, 7.412, 6.268], [7.179, 6.339, 8.275], [7.137, 6.835, 15.666], [1.668, 3.558, 9.038], [10.019, 9.084, 11.139], [2.012, 0.276, 8.504], [4.918, 3.121, 5.271], [3.407, 5.563, 10.617], [10.025, 1.533, 5.427], [1.951, 1.105, 9.908], [8.413, 8.397, 13.715], [5.19, 4.692, 8.793], [3.613, 2.255, 5.782], [4.886, 7.152, 9.23], [7.071, 9.252, 14.333], [2.748, 9.631, 22.008], [9.754, 7.96, 23.138], [1.015, 5.523, 21.53], [0.87, 6.17, 19.622], [9.747, 2.631, 20.952], [9.903, 2.607, 17.08], [9.764, 4.534, 22.035], [5.972, 8.439, 16.266], [6.425, 7.889, 19.41], [8.005, 6.715, 23.266], [6.304, 4.069, 17.654], [8.004, 1.077, 20.715], [6.253, 1.567, 22.712], [0.95, 1.362, 17.081], [7.972, 6.404, 19.541], [5.404, 5.973, 13.777], [2.27, 7.201, 17.63], [6.374, 1.298, 18.763], [4.496, 0.232, 22.545], [7.997, 0.231, 22.556], [6.252, 7.968, 23.131], [1.051, 8.848, 19.854], [4.58, 3.649, 20.342], [3.964, 5.039, 16.069], [2.742, 4.393, 18.294], [4.507, 9.154, 23.848], [4.45, 2.165, 17.323], [9.755, 1.564, 22.728], [1.034, 0.261, 18.86], [4.627, 5.107, 17.967], [4.376, 0.504, 18.644], [4.515, 5.526, 21.528], [4.39, 6.296, 19.638], [2.754, 1.568, 22.71], [10.055, 7.015, 17.533], [2.744, 7.061, 21.331], [0.521, 8.198, 16.091], [4.544, 1.122, 20.7], [9.759, 4.346, 18.013], [8.134, 9.0, 19.928], [2.778, 2.656, 20.907], [6.265, 4.54, 22.025], [1.056, 3.858, 16.35], [0.994, 0.23, 22.555], [6.246, 7.06, 21.326], [4.505, 6.713, 23.269], [5.574, 7.028, 17.666], [1.0, 9.15, 23.856], [4.978, 10.221, 16.679], [8.167, 0.231, 18.728], [7.994, 9.152, 23.857], [4.162, 8.015, 15.3], [2.764, 4.538, 22.027], [1.005, 6.709, 23.275], [7.996, 3.608, 20.489], [8.02, 5.524, 21.528], [1.006, 3.568, 20.542], [4.718, 9.033, 19.535], [2.45, 5.392, 13.095], [6.254, 9.632, 21.996], [3.612, 6.239, 14.639], [2.668, 1.719, 19.016], [1.098, 5.47, 17.721], [9.808, 7.849, 19.403], [6.29, 2.598, 20.921], [2.751, 7.963, 23.137], [8.228, 1.52, 16.866], [1.339, 6.481, 15.334], [0.961, 1.041, 20.75], [9.758, 7.056, 21.33], [9.748, 9.627, 22.011], [2.867, 7.99, 19.365], [9.491, 8.332, 14.897], [2.965, 9.471, 11.257], [9.936, 9.645, 18.058], [2.983, 1.632, 15.18], [6.319, 2.227, 16.843], [1.596, 9.582, 15.306], [9.798, 2.794, 14.584], [10.809, 4.832, 14.389], [2.588, 2.666, 17.027], [7.094, 9.156, 17.755], [7.938, 2.891, 13.745], [3.5, 10.135, 15.279], [9.761, 1.704, 18.977], [2.722, 9.811, 18.221], [8.033, 5.539, 17.324], [7.912, 6.894, 13.284], [1.123, 1.691, 14.424], [6.663, 1.433, 14.344]]}, "run_times": ["melt and quench of 2 cells with the learned potential PET-MAD, 64 runs (162 atoms): 2,800 to 8,957 s each on 4 vCPUs (AMD EPYC, Intel Xeon).", "r²SCAN relaxation, 122 runs (162 atoms): 133 to 1,452 s each on 16 vCPUs (AMD EPYC, Intel Xeon).", "HSE06 single point, 2 runs (162 atoms): 422 to 810 s each on 16 vCPUs (AMD EPYC, Intel Xeon)."]}